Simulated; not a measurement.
{"formula": "Na2B4O7", "space_group": "P-1", "property": "relaxed structure and ground state", "method": {"name": "r²SCAN0", "program": "dft", "in_general": "The crystal is relaxed with density functional theory in a plane-wave PAW code, using r²SCAN0, a hybrid of r²SCAN with a quarter of exact exchange, with spin. DFT starts from a learned potential's guess (PET-MAD or PET-OMat) where that lies near the starting structure, and from the starting structure too where the guess goes far. A few collinear magnetic orders are tried wherever a moment survives, and the relaxation keeps the starting symmetry unless such an order lowers it. All this is at 0 K, for perfectly ordered crystals, without zero-point energy, spin–orbit coupling, a Hubbard U or long-range dispersion forces. Here r²SCAN relaxes each crystal first and searches its magnetic orders. r²SCAN0 then relaxes it again on a coarser k-mesh, and its energy is corrected to the usual mesh by the change that r²SCAN shows between the two. In HSE06, where we tested it, that leaves an error of about 2 meV per atom in an insulator, and up to 20 in a metal. Where both functionals give a crystal no moments and a gap of over 0.15 eV, and r²SCAN shows that the coarser mesh displaces its structure, that is corrected in the same way."}, "structure": {"cell": {"a": 6.483, "b": 8.58, "c": 10.401, "alpha": 93.14, "beta": 94.79, "gamma": 90.56}, "sites": [["Na", "2i", 0.0299, 0.041, 0.2697], ["Na", "2i", 0.0557, 0.5817, 0.6431], ["Na", "2i", 0.326, 0.1592, 0.4823], ["Na", "2i", 0.3915, 0.372, 0.8869], ["B", "2i", 0.111, 0.3209, 0.0778], ["B", "2i", 0.1535, 0.7419, 0.0907], ["B", "2i", 0.1702, 0.7784, 0.4747], ["B", "2i", 0.2486, 0.7401, 0.8677], ["B", "2i", 0.343, 0.5563, 0.3674], ["B", "2i", 0.3808, 0.8153, 0.2992], ["B", "2i", 0.4305, 0.3232, 0.2305], ["B", "2i", 0.4482, 0.9473, 0.7798], ["O", "2i", 0.0242, 0.8202, 0.547], ["O", "2i", 0.025, 0.708, 0.8353], ["O", "2i", 0.0506, 0.302, 0.9469], ["O", "2i", 0.1897, 0.8063, 0.2117], ["O", "2i", 0.1939, 0.614, 0.4444], ["O", "2i", 0.2829, 0.9029, 0.8409], ["O", "2i", 0.3, 0.7206, 0.0069], ["O", "2i", 0.3078, 0.3659, 0.1113], ["O", "2i", 0.3134, 0.8753, 0.4243], ["O", "2i", 0.3514, 0.4006, 0.3465], ["O", "2i", 0.3583, 0.6362, 0.7856], ["O", "2i", 0.401, 0.155, 0.2504], ["O", "2i", 0.4529, 0.0968, 0.7435], ["O", "2i", 0.4641, 0.6576, 0.3119]], "relaxed_in": "r²SCAN0", "starting_structure": "a measured one from the Crystallography Open Database", "before_relaxation": {"space_group": "P-1", "cell": {"a": 6.549, "b": 8.626, "c": 10.491, "alpha": 93.25, "beta": 94.87, "gamma": 90.84}, "sites": [["Na", "2i", 0.0229, 0.0362, 0.2725], ["Na", "2i", 0.0608, 0.5781, 0.6437], ["Na", "2i", 0.3247, 0.1606, 0.4823], ["Na", "2i", 0.3898, 0.367, 0.8875], ["B", "2i", 0.1079, 0.3192, 0.0778], ["B", "2i", 0.1555, 0.7444, 0.0909], ["B", "2i", 0.1715, 0.7778, 0.4741], ["B", "2i", 0.2507, 0.7399, 0.8685], ["B", "2i", 0.3445, 0.556, 0.3666], ["B", "2i", 0.3817, 0.8155, 0.2994], ["B", "2i", 0.4291, 0.3227, 0.2288], ["B", "2i", 0.4489, 0.9466, 0.7797], ["O", "2i", 0.0253, 0.8189, 0.5449], ["O", "2i", 0.0281, 0.7053, 0.8351], ["O", "2i", 0.049, 0.2966, 0.9473], ["O", "2i", 0.1913, 0.8067, 0.2124], ["O", "2i", 0.1965, 0.6127, 0.4443], ["O", "2i", 0.284, 0.9026, 0.8408], ["O", "2i", 0.3016, 0.7226, 0.008], ["O", "2i", 0.3049, 0.3636, 0.1101], ["O", "2i", 0.3144, 0.8756, 0.4243], ["O", "2i", 0.3513, 0.4007, 0.345], ["O", "2i", 0.3607, 0.6348, 0.7879], ["O", "2i", 0.4005, 0.1544, 0.2497], ["O", "2i", 0.4516, 0.096, 0.7425], ["O", "2i", 0.4653, 0.6584, 0.3116]]}}, "values": {"volume_Å3_per_atom": 11.07, "density_g_per_cm3": 2.32, "formation_energy_eV_per_atom": -2.574, "band_gap_eV": 7.5, "least_direct_gap_eV": 7.56, "magnetic_order": "none"}, "measured": ["Measured at 298 K: a = 6.549 Å, b = 8.626 Å, c = 10.491 Å, α = 93.25°, β = 94.87° and γ = 90.84° (Nishiyasu and Kyono, Journal of Mineralogical and Petrological Sciences, 2023; COD 1570775). The relaxed volume is 2.4% smaller. In the measured cell, the relaxed fractional coordinates put every atom within 0.08 Å of its measured place."], "notes_on_the_results": {"notes": ["Relaxed Na₂B₄O₇: space group P-1, 52 atoms in the primitive cell, 11.07 Å³ per atom, 2.32 g/cm³", "Neighbours: Na1 has 6 O at 2.25 to 2.79 Å [1 more O at 3.32 Å]. Na2 has 6 O at 2.25 to 2.66 Å. Na3 and Na4 have 7 O at 2.28 to 2.96 Å [more O from 3.26 Å]. B1, B2, B3, B5 and B8 have 3 O at 1.30 to 1.44 Å. B4, B6 and B7 have 4 O at 1.42 to 1.48 Å. O1 has 1 B at 1.30 Å and 3 Na (1 at 2.25, 1 at 2.28 and 1 at 2.33 Å). O2, O5, O11 and O12 have 2 B at 1.35 to 1.48 Å (117 to 125° apart) and 2 Na at 2.25 to 2.62 Å. O3, O4, O6 and O7 have 2 B at 1.35 to 1.48 Å (118 to 130° apart) and 1 Na at 2.31 to 2.43 Å. O8 and O14 have 2 B at 1.34 to 1.48 Å (116 to 125° apart) and 2 Na (1 at 2.34 to 2.44 and 1 at 2.83 to 2.96 Å). O9 has 2 B at 1.39 and 1.47 Å (114° apart) and 3 Na (2 at 2.48 and 1 at 2.79 Å). O10 and O13 have 2 B at 1.34 to 1.48 Å (124 to 130° apart) and 2 Na at 2.58 to 2.85 Å. The shortest Na–B distance is 2.64 Å and Na–Na 2.93 Å.", "Formation energy: −2.574 eV per atom, from bcc Na (space group Im-3m), α-rhombohedral B (space group R-3m) and O₂ molecules.", "Magnetism: no moments.", "r²SCAN had relaxed the crystal to 11.23 Å³ per atom.", "Band gap (r²SCAN0): 7.50 eV, indirect, from the zone-boundary point k = (0, 0.5, −0.5) to Γ. The least direct gap is 7.56 eV, at Γ. On this structure r²SCAN's gap is 5.29 eV, and its least direct gap is 5.35 eV. Here k is in the reciprocal axes of the conventional cell."]}, "run_times": {"this_calculation": ["The learned potential PET-MAD, first guess at the structure, which DFT may not use (52 atoms): 20 s on 4 vCPUs (Intel Xeon).", "r²SCAN single point, 3 runs (52 atoms): from 14 s (72 k-points) to 24 s (18 k-points, spin-polarised) on 16 vCPUs, summing to 54 s.", "r²SCAN single point (52 atoms, 6 k-points): 24 s on 4 vCPUs (Intel Xeon).", "r²SCAN relaxation (52 atoms, 18 k-points, 6 steps): 11 s on 16 vCPUs (AMD EPYC).", "r²SCAN0 relaxation (52 atoms, 6 k-points, 7 steps): 53 s on 16 vCPUs (AMD EPYC).", "r²SCAN single point with band energies, 2 runs (52 atoms, 18 k-points): 15 s (bands at 72 k-points) and 15 s (bands at 37 k-points) on 16 vCPUs (AMD EPYC).", "r²SCAN0 single point with band energies (52 atoms, 12 k-points, bands at 1 k-point): 1.8 min on 16 vCPUs (Intel Xeon).", "Together these used 71 vCPU-minutes."]}}